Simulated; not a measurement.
{"formula": "LaW9O28", "space_group": "P6mm", "property": "Bader charges", "method": {"name": "r²SCAN+U (U = 3 eV on W), with Bader's analysis of the density", "program": "our DFT code", "known_error": "In our tests on over 100 crystals, our DFT code's and VASP's mean charges of an element differed by 0.01 e in the median, and by about 0.3 e at most, in perchlorates, where our DFT code's match a calculation with all the electrons."}, "notes": ["Sites are numbered by element in the order of the structure's list, and are given only where an element's atoms differ by 0.05 e or more.", "A Bader charge is not an oxidation state: in a salt it's usually smaller, and in an alloy it also counts how the atoms share the space.", "Our own script averages the atoms' charges, and gives any maximum of the density on a bond between two like atoms of a non-metal or metalloid to those atoms.", "Electrons between the atoms, as in an electride, count as an atom's unless the density has a maximum there.", "The values leave out spin–orbit coupling.", "The remaining notes are on the crystal's structure and ground state.", "r²SCAN+U can choose the wrong magnetic order, or give one to a crystal that really has none."], "caution": "The crystal's structure or ground state is in some doubt; see the notes after the results.", "structure": {"cell": {"a": 12.62, "c": 4.088}, "sites": [["La", "1a", 0, 0, 0.0853], ["W", "3c", 0.5, 0, 0.1058], ["W", "6e", 0.1688, 0.8312, -0.0598], ["O", "1a", 0, 0, 0.5837], ["O", "3c", 0.5, 0, 0.5288], ["O", "6d", 0.2078, 0, 0.0155], ["O", "6e", 0.1678, 0.8322, 0.5161], ["O", "12f", 0.1187, 0.4515, 0.0208]], "relaxed_in": "r²SCAN+U (U = 3 eV on W)", "starting_structure": "a calculated one from the Materials Project"}, "values": {"mean_charges_e": {"La": 2.18, "W": 3.17, "O": -1.1}, "charges_of_unlike_sites_e": {"O1": -1.14, "O2": -1.0, "O3": -1.2, "O4": -1.01, "O5": -1.11}, "mean_basin_volumes_Å3": {"La": 17.6, "W": 9.2, "O": 14.8}}, "ground_state": {"method": "r²SCAN+U", "program": "our DFT code", "energy_above_hull_meV_per_atom": 62, "magnetic_order": "ferromagnetic", "kind_of_order_is_decided_in_this_method": false}, "notes_on_the_results": {"notes": ["The basins leave out 9% of the cell, where the density is under 0.001 electrons per bohr³.", "The remaining notes are on the crystal's structure and ground state.", "The magnetic order is undecided, since a rougher run with opposed spins, which are slight within the atomic spheres, ended near or below parallel spins and wasn't followed up.", "The crystal comes out as a metal with its U, which suits insulators: a U favours moments, and an order of charges or orbitals that would open a gap can be missed."]}, "run_times": {"this_property": ["Our DFT code, r²SCAN+U single point with Bader charges (38 atoms, 192 k-points, spin-polarised): 3.4 min on 16 vCPUs (Intel Xeon)."]}}